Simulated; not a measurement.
{"property": "migration barrier, by several methods", "host": "CaF2", "host_structure": "fluorite-type", "defect": "interstitial O", "charge": 0, "unpaired_electrons": 0, "definition": "The highest point of the lowest path that was found on which the guest can travel without end in at least one direction, counted from the defect's lowest form (a form is a relaxed local minimum), at a fixed charge and spin. As for diffusion in equilibrium, the path needn't pass through that form, though a guest that starts there has to get out of it first. The guest may take a host atom's site while that atom stays beside it (within 3.3 Å for the lowest form, unless the path has a lower one, and about 4.7 Å on the way, or 0.3 Å more in the larger cell). It leaves out the energy to form the defect, and any trapping at others. That path is r²SCAN's, for travel in all three dimensions. A rough first look in r²SCAN tried the charges +2, 0 and −2. This one was taken as the lowest of those over part of the gap. It needn't be the stable one at a given Fermi level.", "in_every_method": "The structures are r²SCAN's, in fixed supercells on the host's r²SCAN lattice, and the other methods' values are at those. A method shares the doubts of those that it builds on. There is no zero-point, thermal or spin–orbit term, and the two functionals have no added dispersion term. The values are for supercells with no spin polarisation, and a state with opposite moments on two parts of the defect can be lower.", "check_against_measurements": "Only the two functionals were set against measurements of anything like this defect. The search can miss a lower form or path, which no later method would mend, and a measured barrier can include trapping or be along a harder direction.", "methods": [{"method": "r²SCAN", "program": "dft", "how": "Plane-wave PAW DFT, on the host's r²SCAN lattice, with the supercell fixed and all atoms free. Forms were relaxed from many starts and joined by climbing-image elastic bands, in r²SCAN at 420 eV, in 81 sites with one mean-value k-point. The search then went on from its low forms and hops in 324 sites with the Γ point. In all it took 75 relaxations and 49 bands in r²SCAN. r²SCAN's barrier is from single points on the deciding structures, at 520 eV with one mean-value k-point. Those runs were made earlier, and aren't among the times below.", "known_error": "It missed 10 loosely measured barriers of interstitials, most in nitrides, by 0.43 eV on average (at worst 1.15 too low).", "barrier_eV": 0.35}, {"method": "HSE06", "program": "dft", "how": "r²SCAN's value, plus the change from r²SCAN to HSE06 in self-consistent single points, in 81 sites at 520 eV with one mean-value k-point.", "known_error": "With its own structures it did about as well as r²SCAN on those.", "barrier_eV": 0.48}, {"method": "RPA+ on r²SCAN's orbitals", "program": "dft", "how": "r²SCAN's value, plus the change from r²SCAN to exact exchange with random-phase correlation and a local short-range correction, evaluated once on r²SCAN's orbitals. That is for the whole cell of 81 sites at 500 eV, without the cores' correlation, at the one k-point (½, ½, 0).", "known_error": "It wasn't checked on this sort of defect, and was no nearer than r²SCAN to other guests' measured barriers. Another k-point moved its change by up to 0.24 eV in a test with a small gap, and by 0.03 or less in four others.", "barrier_eV": 0.56, "each_run_with_its_scf": ["16.0 minutes on 32 vCPUs, with 21 GiB", "16.0 minutes on 32 vCPUs, with 21 GiB"]}, {"method": "RPA+ on HSE06's orbitals", "program": "dft", "how": "HSE06's value, plus the change from HSE06 to exact exchange with random-phase correlation and a local short-range correction, evaluated once on HSE06's orbitals. That is for the whole cell of 81 sites at 500 eV, without the cores' correlation, at the one k-point (½, ½, 0).", "known_error": "It wasn't checked on this sort of defect, and was no nearer than r²SCAN to other guests' measured barriers. Other k-points moved its change by up to 0.05 eV in five hops in Si and Ge.", "barrier_eV": 0.57, "each_run_with_its_scf": ["20.3 minutes on 32 vCPUs, with 30 GiB", "18.9 minutes on 32 vCPUs, with 30 GiB"]}, {"method": "CCSD(T) embedded in RPA+", "program": "dft", "how": "The value in RPA+ on HSE06's orbitals, plus the change when coupled cluster with singles, doubles and perturbative triples replaces it for 54 electrons on and around 1 O, 2 F and 4 Ca, in the same cell and at the same k-point. It keeps about 8 to 11 virtual natural orbitals for each occupied one, with an MP2 correction for more. The rest of the crystal stays in RPA+.", "known_error": "It wasn't checked on this sort of defect, and was no nearer than r²SCAN to other guests' measured barriers. A larger region or more virtual orbitals moved it by up to 0.03 eV in five simple closed-shell hops.", "barrier_eV": 0.66, "each_run_with_its_scf_and_rpa": ["44.8 minutes on 32 vCPUs, with 30 GiB", "49.1 minutes on 32 vCPUs, with 30 GiB"]}], "warnings_in_those_runs": {"correlation_precision": "With these settings, the correlated method runs partly below double precision."}, "structures": {"about": "r²SCAN's places in the smaller cell, in Å, of the atoms near the change, at the minimum and then at the saddle, where like atoms are paired by nearness. The saddle needn't lie beside the minimum, so the arrows needn't show a single hop, and an atom's periodic image may be nearer to the guest than the place that is shown. A star marks CCSD(T)'s region.", "unit_cell_ang": [[5.439, 0.0, 0.0], [0.0, 5.439, 0.0], [0.0, 0.0, 5.439]], "supercell_ang": [[0.0, 8.158, 8.158], [8.158, 0.0, 8.158], [8.158, 8.158, 0.0]], "atoms": ["O* 0.00 0.00 0.00 → -1.50 -0.14 -0.14", "F* 0.85 0.85 0.85 → 0.24 0.02 0.02", "F* -2.78 -0.15 -0.15 → -3.23 -0.29 -0.29", "Ca* -1.54 -1.54 -1.54 → -1.54 -1.67 -1.67", "Ca* -1.54 1.28 1.28 → -1.45 1.40 1.40", "Ca* 1.28 1.28 -1.54 → 1.26 1.26 -1.53", "Ca* 1.28 -1.54 1.28 → 1.26 -1.53 1.26", "F -0.20 -0.20 2.73 → -0.13 -0.11 2.64", "F 2.73 -0.20 -0.20 → 2.68 -0.15 -0.15", "F -0.20 2.73 -0.20 → -0.13 2.65 -0.11", "F 2.61 -0.16 2.61 → 2.59 -0.14 2.59", "F 2.61 2.61 -0.16 → 2.59 2.59 -0.15", "F -0.16 2.61 2.61 → -0.08 2.65 2.65", "F -0.15 -0.15 -2.78 → -0.12 -0.18 -2.82", "F -0.15 -2.78 -0.15 → -0.12 -2.82 -0.18", "F 2.56 2.56 2.56 → 2.60 2.57 2.57", "F -2.88 2.58 -0.12 → -2.88 2.55 -0.10", "F -2.88 -0.12 2.58 → -2.88 -0.10 2.55", "F -2.86 -0.15 -2.86 → -2.86 -0.16 -2.92", "F -2.86 -2.86 -0.15 → -2.86 -2.92 -0.17", "Ca 3.95 1.21 1.21 → 3.96 1.22 1.22", "Ca 1.21 1.21 3.95 → 1.24 1.22 3.96", "Ca 1.21 3.95 1.21 → 1.24 3.96 1.22"]}, "run_times": ["r²SCAN single point, in the DFT code, 2 runs (82 atoms): 9 to 10 s each on 16 vCPUs (AMD EPYC).", "HSE06 single point, in the DFT code, 2 runs (82 atoms): 39 s each on 16 vCPUs (AMD EPYC).", "RPA+ single point on r²SCAN's orbitals, in the DFT code, 2 runs (82 atoms): 962 s each on 32 vCPUs (AMD EPYC).", "RPA+ single point on HSE06's orbitals, in the DFT code, 2 runs (82 atoms): 1,136 to 1,218 s each on 32 vCPUs (AMD EPYC).", "CCSD(T) within RPA+ single point on HSE06's orbitals, in the DFT code, 2 runs (82 atoms): 2,690 to 2,949 s each on 32 vCPUs (AMD EPYC)."]}